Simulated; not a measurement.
{"formula": "Li2CaGeO4", "space_group": "I-42m", "property": "electric field gradients and quadrupole couplings", "method": {"name": "r²SCAN", "program": "dft", "known_error": "In our tests on 74 crystals, 83 quadrupole couplings of various elements lay typically 10% from the measured ones, and within 25% four times in five, though small ones can be far off."}, "notes": ["The gradients are for atoms at rest. Vzz is the tensor's principal value of largest size. A coupling is the size of eQVzz/h, for the isotope's tabulated quadrupole moment Q (Stone, IAEA, INDC(NDS)-0833, 2021).", "The remaining notes are on the crystal's structure and ground state.", "The gap in r²SCAN is typically 20 to 30% too narrow, by our tests."], "structure": {"cell": {"a": 5.124, "c": 6.583}, "sites": [["Li", "4d", 0, 0.5, 0.25], ["Ca", "2a", 0, 0, 0], ["Ge", "2b", 0, 0, 0.5], ["O", "8i", 0.2019, 0.2019, 0.3508]], "relaxed_in": "r²SCAN", "starting_structure": "a measured one from the Crystallography Open Database"}, "values": {"sites": {"Li": {"Vzz_1e21_V_per_m2": 0.3, "asymmetry": 0.0, "Vzz_axis": "along c", "isotope": "7Li", "quadrupole_coupling_size_MHz": 0.288, "highest_NQR_line_MHz": 0.144}, "Ca": {"Vzz_1e21_V_per_m2": 1.74, "asymmetry": 0.0, "isotope": "43Ca", "quadrupole_coupling_size_MHz": 1.71, "highest_NQR_line_MHz": 0.367}, "Ge": {"Vzz_1e21_V_per_m2": 1.58, "asymmetry": 0.0, "isotope": "73Ge", "quadrupole_coupling_size_MHz": 7.47, "highest_NQR_line_MHz": 1.25}, "O": {"Vzz_1e21_V_per_m2": 7.78, "asymmetry": 0.2, "isotope": "17O", "quadrupole_coupling_size_MHz": 4.81, "highest_NQR_line_MHz": 1.43}}}, "ground_state": {"method": "r²SCAN", "program": "dft", "energy_above_hull_meV_per_atom": 0, "magnetic_order": "none"}, "run_times": {"this_property": ["r²SCAN single point with electric field gradients (8 atoms, 432 k-points): 5 s on 4 vCPUs (AMD EPYC)."]}}